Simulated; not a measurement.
{"formula": "C28H34N4O2", "space_group": "P-1", "property": "relaxed structure and formation energy", "method": {"name": "r²SCAN+rVV10", "program": "dft", "known_error": "On molecular and organic crystals with hydrogen in our tests, none with a Hubbard U, it put 14 formation energies 0.1 eV per atom below their measured enthalpies, and made volumes 5% too small, on average. Its competing phases and elements may have used any of our builds. Put on one zero, their energies agreed within 0.13 meV per atom in nine of ten, but about one magnetic run in fifty ended in another state."}, "notes": ["The hull is built from a list of measured and predicted phases of these elements, in the same method. Most of those were relaxed by a learned potential and then loosely by DFT, which in a few left the potential's cell as it was.", "The formation energy leaves out zero-point energy, which matters with so much hydrogen, and in our tests those of compounds rich in N–H bonds lay 0.06 to 0.19 eV per atom below their measured enthalpies.", "The cohesive energy is relative to free atoms, and not to free molecules.", "An organic compound can lie far above the hull and still keep, since its bonds change only over high barriers.", "The groups are judged by their atoms' distances, and leave out bonds to metals.", "A label such as C1 counts that element's sites, in the structure's order.", "The formation energy is relative to graphite, H₂ molecules, O₂ molecules and N₂ molecules.", "Our list of phases has no other structure of this formula, so none was compared."], "caution": "Some of these results are doubtful; see the notes after them.", "values": {"formation_energy_eV_per_atom": -0.13, "energy_above_hull_meV_per_atom": 137, "cohesive_energy_eV_per_atom": 4.84, "band_gap_eV": 1.87, "gap_is_direct": false, "least_direct_gap_eV": 1.96, "density_g_per_cm3": 1.36, "volume_Å3_per_atom": 8.21, "magnetic_order": "none", "covalent_groups_of_non_metals_per_formula_unit": {"C28H34N4O2": 1}, "dimensions_of_bonding": 0, "is_polar": false, "nearest_neighbours_Å": {"H–N": 1.02, "C–H": 1.08, "C–O": 1.24, "C–N": 1.36, "C–C": 1.38}, "neighbours": {"C1": "3 C (2 at 1.40 and 1 at 1.49 Å)", "C2": "1 O at 1.24 Å, 1 N at 1.36 Å and 1 C at 1.49 Å", "C3, C4, C7, C8, C13 and C14": "1 H at 1.08 to 1.09 Å and 2 C at 1.38 to 1.41 Å (C–C–C 120 to 122°)", "C5 and C10": "3 H at 1.09 Å and 1 C at 1.52 Å", "C6 and C12": "2 H at 1.09 to 1.10 Å (106° apart), 1 N at 1.46 Å and 1 C at 1.52 Å (N–C–C 114°)", "C9 and C11": "2 C at 1.39 to 1.41 Å and 1 N at 1.39 to 1.41 Å", "H1, H2, H3, H4, H5, H6, H7, H8, H9, H11, H12, H13, H14, H15, H16 and H17": "1 C at 1.08 to 1.10 Å", "H10": "1 N at 1.02 Å, facing 1 O at 1.97 Å (N–H···O 162°)", "O": "1 C at 1.24 Å", "N1": "1 H at 1.02 Å and 2 C at 1.36 and 1.41 Å (C–N–C 124°)", "N2": "3 C (1 at 1.39 and 2 at 1.46 Å)"}, "lowest_mixture_of_other_formulas": [{"formula": "C", "share_of_atoms": 0.346}, {"formula": "CH4", "space_group": "I-43m", "share_of_atoms": 0.331, "formation_energy_eV_per_atom": -0.258, "structure_is_from": "the Materials Project"}, {"formula": "NH3·H2O", "space_group": "Pbca", "share_of_atoms": 0.206, "formation_energy_eV_per_atom": -0.675}, {"formula": "NH3", "space_group": "P2_13", "share_of_atoms": 0.118, "formation_energy_eV_per_atom": -0.365, "structure_is_from": "the Materials Project"}], "energy_above_that_mixture_meV_per_atom": 137}, "structure": {"cell": {"a": 5.09, "b": 10.008, "c": 11.589, "alpha": 100.52, "beta": 94.45, "gamma": 104.02}, "sites": [["C", "2i", 0.0037, 0.3832, 0.0498], ["C", "2i", 0.0241, 0.2617, 0.1043], ["C", "2i", 0.0793, 0.0348, 0.8515], ["C", "2i", 0.1063, 0.149, 0.7975], ["C", "2i", 0.1421, 0.214, 0.4522], ["C", "2i", 0.1505, 0.3862, 0.7014], ["C", "2i", 0.2263, 0.6169, 0.0245], ["C", "2i", 0.2287, 0.5007, 0.0736], ["C", "2i", 0.2379, 0.9406, 0.8259], ["C", "2i", 0.2201, 0.5233, 0.6583], ["C", "2i", 0.2926, 0.1746, 0.7155], ["C", "2i", 0.3902, 0.2833, 0.5448], ["C", "2i", 0.4236, 0.9638, 0.7447], ["C", "2i", 0.4499, 0.0774, 0.6899], ["H", "2i", -0.0209, 0.2667, 0.4659], ["H", "2i", -0.0259, 0.2171, 0.8185], ["H", "2i", 0.0669, 0.6679, 0.3274], ["H", "2i", 0.0599, 0.1033, 0.4551], ["H", "2i", 0.0711, 0.9821, 0.0881], ["H", "2i", 0.0885, 0.5879, 0.6938], ["H", "2i", 0.1935, 0.2188, 0.3631], ["H", "2i", 0.1723, 0.4109, 0.798], ["H", "2i", 0.1848, 0.5069, 0.5621], ["H", "2i", 0.3877, 0.7881, 0.8871], ["H", "2i", 0.402, 0.7078, 0.0462], ["H", "2i", 0.4042, 0.5, 0.1321], ["H", "2i", 0.4007, 0.9091, 0.3715], ["H", "2i", 0.4319, 0.5829, 0.6888], ["H", "2i", 0.4853, 0.3893, 0.5335], ["H", "2i", 0.4492, 0.1078, 0.2746], ["H", "2i", 0.4549, 0.7746, 0.4673], ["O", "2i", 0.2488, 0.2425, 0.1336], ["N", "2i", 0.216, 0.8227, 0.8791], ["N", "2i", 0.3264, 0.294, 0.6664]], "relaxed_in": "r²SCAN+rVV10", "before_relaxation": {"source": "a measured one from the Crystallography Open Database", "space_group": "P-1", "cell": {"a": 5.11, "b": 9.946, "c": 12.107, "alpha": 100.54, "beta": 93.9, "gamma": 103.53}, "sites": [["C", "2i", 0.0038, 0.384, 0.0493], ["C", "2i", 0.0222, 0.2618, 0.1034], ["C", "2i", 0.0859, 0.0375, 0.8512], ["C", "2i", 0.1135, 0.1501, 0.7974], ["C", "2i", 0.1237, 0.2042, 0.4653], ["C", "2i", 0.1643, 0.388, 0.7], ["C", "2i", 0.2209, 0.618, 0.025], ["C", "2i", 0.2222, 0.5022, 0.0732], ["C", "2i", 0.2393, 0.9396, 0.8268], ["C", "2i", 0.244, 0.5251, 0.6571], ["C", "2i", 0.2969, 0.172, 0.7178], ["C", "2i", 0.3797, 0.2691, 0.5471], ["C", "2i", 0.4227, 0.9592, 0.7482], ["C", "2i", 0.4525, 0.0725, 0.6949], ["H", "2i", 0.0027, 0.2678, 0.4735], ["H", "2i", 0.0047, 0.2148, 0.815], ["H", "2i", 0.0265, 0.6602, 0.3296], ["H", "2i", 0.0321, 0.1132, 0.482], ["H", "2i", 0.0392, 0.9733, 0.0945], ["H", "2i", 0.1349, 0.5888, 0.688], ["H", "2i", 0.1709, 0.1896, 0.3877], ["H", "2i", 0.1758, 0.4108, 0.7836], ["H", "2i", 0.212, 0.5044, 0.5743], ["H", "2i", 0.361, 0.7981, 0.8863], ["H", "2i", 0.3713, 0.6983, 0.042], ["H", "2i", 0.3746, 0.5037, 0.1234], ["H", "2i", 0.4196, 0.9164, 0.3582], ["H", "2i", 0.4364, 0.5701, 0.6814], ["H", "2i", 0.4689, 0.3614, 0.53], ["H", "2i", 0.4703, 0.1065, 0.2693], ["H", "2i", 0.4946, 0.7928, 0.4657], ["O", "2i", 0.2446, 0.2418, 0.1313], ["N", "2i", 0.2157, 0.8219, 0.8802], ["N", "2i", 0.3352, 0.2908, 0.6669]]}}, "measured": ["Measured at 100 K: a = 5.110 Å, b = 9.946 Å, c = 12.107 Å, α = 100.54°, β = 93.90° and γ = 103.53° (Acta Crystallographica C, 2010; COD 2017509). The relaxed volume is 4.4% smaller. In the measured cell, the relaxed fractional coordinates put every atom but H within 0.22 Å of its measured place, and every H within 0.46 Å. A measured place of H is often rough, above all where it was found with X-rays, which hardly see H and put it too near the atom that it is bonded to."], "notes_on_the_results": {"notes": ["DFT reaches this structure both by itself and after a learned potential has taken the relaxation's first steps. No distortion of lower symmetry was looked for, except any that an order of spins or orbitals brings, so the crystal may be unstable against one.", "The strongest bonds, judged by their lengths, form separate C₂₈H₃₄O₂N₄ groups, and the shortest contact between those is H–O at 1.97 Å. Between atoms other than H it is O–N at 2.96 Å.", "No moments survive from a start with parallel spins.", "The band gap is indirect, from the zone-boundary point k = (0, 0, 0.5) to the zone-boundary point k = (−0.5, 0.5, 0.5). The least direct gap lies at the zone-boundary point k = (0.5, −0.5, 0). Here k is in the reciprocal axes of the conventional cell.", "In our tests on crystals of molecules, so narrow a gap in r²SCAN+rVV10 was typically 25 to 40% narrower than HSE06's, which may itself be too narrow."]}, "run_times": {"relaxation_and_ground_state": ["The learned potential PET-MAD, first guess at the structure, which DFT may not use (68 atoms): 53 s on 4 vCPUs (AMD EPYC).", "r²SCAN+rVV10 single point, 2 runs (68 atoms, spin-polarised): 19 s (16 k-points) and 19 s (20 k-points) on 16 vCPUs (Intel Xeon).", "r²SCAN+rVV10 relaxation, 5 runs (68 atoms): from 11 s (20 k-points, 2 steps) to 45 s (12 k-points, 10 steps) on 16 vCPUs, summing to 2.1 min.", "r²SCAN+rVV10 single point with band energies, 2 runs (68 atoms, 20 k-points): 15 s (bands at 51 k-points) and 24 s (bands at 82 k-points) on 16 vCPUs.", "Together these used 58 vCPU-minutes."]}}